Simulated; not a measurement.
{"formula": "Sc6FeGe2", "space_group": "P-62m", "property": "optical response and colour of a metal", "method": {"name": "r²SCAN", "program": "dft", "known_error": "In our tests on 21 metals, its reflectance near 633 nm missed the measured one by 4 percentage points in the median, but by 19 to 28 in copper, TiN and AuAl₂, and in an earlier test by 38 in VN."}, "notes": ["The spectrum is that of independent particles, without local fields or spin–orbit coupling. The free electrons' damping isn't calculated, but taken as 0.1 eV. The transitions between bands are smeared by 0.1 eV, and their lifetimes, which would smooth peaks and dips, are left out.", "A reflectance is a flat surface's at normal incidence, and the colour is that of its mirror reflection in daylight. They and ε are means over polarisations. The film is free-standing and has that mean ε, and the sunlight is AM1.5G. The sphere is far smaller than the wavelength, and a value for a range is a mean over photon energy. The dip is the lowest clear local minimum from 390 to 750 nm, and its place is only rough.", "These are the figures of the magnetic order that is given, and can change much with that order. The plasma energy and colour can be far off if the moments are false.", "The lowest plasmon is taken as the first energy at which ε₁ rises through zero with an ε₂ under 2, or under 5 if that zero is sharp. The strongest peak of energy loss can lie far higher. Over 8 eV ε₁ often grazes zero, so the plasmon can be many eV wide, and another zero could have counted. Its energy hasn't been tested against measurement.", "The remaining notes are on the crystal's structure and ground state.", "r²SCAN puts the magnetic metals Cr, Fe and Co too low in energy beside many of their compounds, so one that has been made can seem unstable, most of all where that element is among its competing phases.", "r²SCAN can give a metal moments that are too large, or that the real one lacks, and can choose the wrong order."], "structure": {"cell": {"a": 7.29, "c": 3.98}, "sites": [["Sc", "3f", 0.4121, 0, 0], ["Sc", "3g", 0.755, 0, 0.5], ["Fe", "1a", 0, 0, 0], ["Ge", "2d", "1/3", "2/3", 0.5]], "relaxed_in": "r²SCAN", "starting_structure": "a calculated one from the Alexandria database"}, "values": {"unscreened_plasma_energy_of_free_electrons_eV": 1.54, "least_unscreened_plasma_energy_over_polarisations_eV": 1.13, "polarisation_of_plasmon_and_onset": "along c", "lowest_plasmon_eV": 14.9, "interband_onset_eV": null, "reflectance_percent": {"450 nm": 44, "550 nm": 46, "633 nm": 44, "650 nm": 45}, "permittivity_at_633_nm": {"ε1": 2.3, "ε2": 13}, "dip_in_reflectance": {"wavelength_nm": 400, "reflectance_percent": 38}, "interband_ε2": {"0.5 eV": 24, "0.75 eV": 40, "1 eV": 41, "1.25 eV": 32, "1.5 eV": 26, "2 eV": 13, "3 eV": 11, "5 eV": 8.0}, "colour_CIELAB": {"L*": 73, "a*": -2, "b*": 1, "C*": 2}, "sunlight_absorbed_by_an_opaque_piece_percent": 48, "daylight_through_a_10_nm_film_percent": 31, "width_of_hyperbolic_range_eV": 0.0, "absorption_of_a_small_sphere_in_water_um2_per_um3": {"400 to 700 nm": 17, "700 to 1350 nm": 5.5}, "mean_interband_ε2_from_800_to_2500_nm": 35}, "ground_state": {"method": "r²SCAN", "program": "dft", "energy_above_hull_meV_per_atom": 39, "magnetic_order": "ferrimagnetic"}, "notes_on_the_results": {"notes": ["The free electrons' plasma energy is 1.54 eV (1.1 across c and 2.1 along c). The plasmon is given for light polarised along c, where the crystal conducts best. That polarisation's ε₁ first rises through zero at 0.31 eV, but with an ε₂ of 31 that is too damped to count as a plasmon. The lowest zero that is sharp, or has little loss, is the plasmon at 14.90 eV.", "Up to 8 eV, the mean ε₂ of the transitions between bands has local peaks of 43 at 0.9 eV and 14 at 3.6 eV. For light polarised along c, the ε₂ of the transitions between bands is already over 1 at 0.3 eV, the lowest energy that is looked at, so no onset is given. A clear window, in which it stays under 1 just above the plasmon, is looked for only where the plasmon lies under 5 eV.", "At 633 nm, by axis, ε is 0.10 + 14i across c and 6.7 + 10i along c. Depending on the polarisation, it reflects 48% across c and 36% along c, a contrast of 12 points.", "Between 0.5 and 5 eV, a small sphere of it in water absorbs with its most prominent peak at 3.04 eV, where its cross-section for each volume is 27 μm² per μm³ and ε is 0.66 + 9.4i for the polarisation that absorbs most. By 5 eV that cross-section has risen further, to 55. The sphere's plasmon needs ε₁ near −3.5 and a small ε₂.", "From 1.42 eV to 1.95 eV, ε₁ is negative for one polarisation and positive for another, and that is the widest of several such stretches. But to count as hyperbolic it has to be larger in size than ε₂ in both, and no such range is 0.05 eV wide. Within that stretch it comes nearest at 1.77 eV, where ε is −4.0 + 17i across c and 2.8 + 11i along c."]}, "run_times": {"this_property": ["r²SCAN single point with independent-particle optics (9 atoms, 637 k-points, 144 bands, k·p interpolation between the k-points, spin-polarised): 3.4 min on 4 vCPUs (AMD EPYC)."]}}